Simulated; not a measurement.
{"formula": "KTaSBr4", "space_group": "C2", "property": "effective masses", "method": {"name": "r²SCAN+rVV10 without spin–orbit coupling or phonons, as the bare bands' conductivity masses, averaged over each edge's carriers at 300 K", "program": "The DFT code and BoltzTraP2 26.3.1", "known_error": "In our tests against HSE06 with spin–orbit coupling, r²SCAN's mean masses were 8% off for the electrons of 12 semiconductors and 13% off for the holes of nine, which were mostly too light."}, "notes": ["A carrier's mass is the harmonic mean over directions.", "The distance to the next band is the least at one k-point, among the states within 0.1 eV of the edge.", "Spin–orbit coupling on its heavy atoms can change the masses markedly.", "Coordinates of k are in the reciprocal axes of the conventional cell.", "The remaining notes are on the crystal's structure and ground state.", "The gap of a halide in r²SCAN+rVV10 is typically 25 to 35% too narrow, by our tests."], "caution": "The crystal's structure or ground state is in some doubt; see the notes after the results.", "values": {"electron_mass_mₑ": 1.4, "electron_masses_by_direction_mₑ": {"at 6° from c": 0.58, "at 6° from the normal to the bc plane": 3.4, "along b": 6.1}, "electron_density_of_states_mass_mₑ": 2.0, "effective_density_of_conduction_states_at_300_K_per_cm3": 7e+19, "conduction_bottom_at": "zone-boundary point k = (1, 0, 0)", "distance_to_the_next_conduction_band_eV": 0.35, "hole_mass_mₑ": 2.6, "hole_masses_by_direction_mₑ": {"along b": 1.4, "at 3° from the normal to the bc plane": 3.2, "at 3° from c": 8.4}, "hole_density_of_states_mass_mₑ": 6.0, "effective_density_of_valence_states_at_300_K_per_cm3": 3.7e+20, "valence_top_at": "near k = (1, 0.4, 0)", "distance_to_the_next_valence_band_eV": 0.02}, "structure": {"cell": {"a": 12.18, "b": 4.993, "c": 7.252, "beta": 109.35}, "sites": [["K", "2a", 0, 0, 0], ["Ta", "2b", 0, 0.5766, 0.5], ["S", "2b", 0, 0.011, 0.5], ["Br", "4c", 0.146, 0.4948, 0.3262], ["Br", "4c", 0.1594, 0.4928, 0.8239]], "relaxed_in": "r²SCAN+rVV10", "starting_structure": "a calculated one, made by putting other elements into a structure from the Materials Project or the Crystallography Open Database and relaxing it with the learned potential PET-OMat"}, "ground_state": {"method": "r²SCAN+rVV10", "program": "dft", "energy_above_hull_meV_per_atom": 24, "magnetic_order": "none"}, "notes_on_the_results": {"notes": ["The remaining notes are on the crystal's structure and ground state.", "The crystal's strongest bonds, judged by their lengths, formed layers before its relaxation, and now form a three-dimensional network."]}, "run_times": {"this_property": ["r²SCAN+rVV10 single point with band energies, 2 runs (7 atoms, 50 k-points): 13 s (bands at 1 k-point) and 24 s (bands at 85 k-points) on 4 vCPUs (Intel Xeon).", "r²SCAN+rVV10 single point with band energies, 4 runs (7 atoms, 50 k-points): from 11 s (bands at 292 k-points) to 23 s (bands at 320 k-points) on 16 vCPUs (Intel Xeon), summing to 71 s.", "BoltzTraP2, band interpolation and Boltzmann transport (7 atoms, 5 bands, 603 irreducible k-points): 5 s on 4 vCPUs (AMD EPYC).", "Together these used 22 vCPU-minutes."]}}